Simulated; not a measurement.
{"formula": "Nd3EuO4Cl4", "space_group": "Pmm2", "property": "relaxed structure and formation energy", "method": {"name": "r²SCAN", "program": "our DFT code", "known_error": "On compounds of trivalent lanthanides with 4f in the core in our tests, it missed measured volumes by 1.5% and five formation enthalpies by 0.1 eV per atom on average. Its competing phases and elements may have used any of our builds. Put on one zero, their energies agreed within 0.13 meV per atom in nine of ten, but about one magnetic run in fifty ended in another state."}, "notes": ["A learned potential took the relaxation's first steps, and DFT finished it. No distortion of lower symmetry was looked for, except any that an order of spins or orbitals brings, so the crystal may be unstable against one.", "The hull is built from a list of measured and predicted phases of these elements, in the same method. Most of those were relaxed by a learned potential and then loosely by DFT, which in a few left the potential's cell as it was.", "A label such as Nd1 counts that element's sites, in the structure's order.", "Our list of phases has no other structure of this formula, so none was compared.", "Nd is calculated as trivalent, with its 4f electrons held in the core, so their moment and levels are left out. Its PAW file is pslibrary's, regenerated with an added f projector that was set by agreement with VASP.", "Beside the open 4f shell of trivalent Ce, Eu or Yb, the gap in r²SCAN usually opens at the 4f levels, and was 4 to 8 times too narrow in our tests on five oxides.", "r²SCAN can choose the wrong magnetic order, or give one to a crystal that really has none."], "caution": "Some of these results are doubtful; see the notes after them.", "values": {"formation_energy_eV_per_atom": -3.264, "energy_above_hull_meV_per_atom": 3, "band_gap_eV": 0.39, "gap_is_direct": false, "least_direct_gap_eV": 0.43, "density_g_per_cm3": 5.94, "volume_Å3_per_atom": 18.41, "magnetic_order_without_the_4f_moments_of_Nd": "ferromagnetic", "kind_of_order_is_decided_in_this_method": false, "net_moment_without_the_4f_moments_of_Nd_μB_per_formula_unit": 6.0, "dimensions_of_bonding": 3, "is_polar": true, "nearest_neighbours_Å": {"Eu–O": 2.29, "Nd–O": 2.34, "Nd–Cl": 3.1, "Eu–Cl": 3.14}, "neighbours": {"Nd1 and Nd2": "4 O at 2.34 to 2.36 Å and 5 Cl at 3.10 to 3.14 Å [1 more Cl at 3.72 to 3.73 Å]", "Eu": "4 O (2 at 2.29 and 2 at 2.31 Å) and 5 Cl (1 at 3.14 and 4 at 3.16 Å) [1 more Cl at 3.69 Å]", "O1": "4 Nd (2 at 2.34 and 2 at 2.35 Å)", "O2": "2 Eu at 2.31 Å and 2 Nd at 2.34 Å", "O3": "1 Eu at 2.29 Å and 3 Nd (2 at 2.34 and 1 at 2.36 Å)", "Cl1": "5 Nd (1 at 3.11 and 4 at 3.14 Å)", "Cl2": "1 Eu at 3.14 Å and 4 Nd at 3.14 Å", "Cl3": "3 Nd (1 at 3.10 and 2 at 3.14 Å) and 2 Eu at 3.16 Å"}, "shortest_distances_of_other_pairs_Å": {"Nd–Eu": 3.69, "Nd–Nd": 3.72}, "lowest_mixture_of_other_formulas": [{"formula": "NdOCl", "space_group": "P4/nmm", "share_of_atoms": 0.75, "formation_energy_eV_per_atom": -3.391, "structure_is_from": "the Materials Project"}, {"formula": "EuOCl", "space_group": "P4/nmm", "share_of_atoms": 0.25, "formation_energy_eV_per_atom": -2.894, "structure_is_from": "the Materials Project"}], "energy_above_that_mixture_meV_per_atom": 3}, "structure": {"cell": {"a": 4.023, "b": 8.042, "c": 6.829}, "sites": [["Nd", "1a", 0, 0, 0], ["Nd", "2h", 0.5, 0.2509, 0.3514], ["Eu", "1b", 0, 0.5, 0.0074], ["O", "1c", 0.5, 0, 0.1761], ["O", "1d", 0.5, 0.5, 0.1742], ["O", "2g", 0, 0.2534, 0.175], ["Cl", "1a", 0, 0, 0.5452], ["Cl", "1b", 0, 0.5, 0.5481], ["Cl", "2h", 0.5, 0.2494, 0.8051]], "relaxed_in": "r²SCAN", "before_relaxation": {"source": "a calculated one, made by putting other elements into a structure from the Materials Project or the Crystallography Open Database and relaxing it with the learned potential PET-OMat", "space_group": "Pmm2", "cell": {"a": 4.056, "b": 8.123, "c": 6.899}, "sites": [["Nd", "1a", 0, 0, 0], ["Nd", "2h", 0.5, 0.2499, 0.3464], ["Eu", "1b", 0, 0.5, 0.0073], ["O", "1c", 0.5, 0, 0.1741], ["O", "1d", 0.5, 0.5, 0.1742], ["O", "2g", 0, 0.2489, 0.1747], ["Cl", "1a", 0, 0, 0.5429], ["Cl", "1b", 0, 0.5, 0.5419], ["Cl", "2h", 0.5, 0.2462, 0.802]]}}, "notes_on_the_results": {"notes": ["Through its 4 O and 5 Cl, Nd1 shares faces with 2 Nd and 2 Eu, edges with 8 Nd, and corners with 4 Eu. Through its 4 O and 5 Cl, Nd2 shares faces with 4 Nd, edges with 4 Nd and 4 Eu, and corners with 4 Nd. Through its 4 O and 5 Cl, Eu shares faces with 2 Nd and 2 Eu, edges with 8 Nd, and corners with 4 Nd.", "The formation energy is relative to double hcp Nd, distorted bcc Eu (antiferromagnetic in r²SCAN), O₂ molecules and Cl₂ molecules.", "Holding 4f in the core leaves false steps in formation energy from one lanthanide to the next. In our tests against measurement, and relative to La₂O₃, the sesquioxides in plain r²SCAN are bound too weakly by 0.4 eV for each Pr, 0.25 for Nd and 0.1 for Sm, and too strongly by up to 0.1 for Tb to Er and 0.2 for Tm. Gd's and Lu's, with 4f in the valence, are 0.15 and 0.2 too weak on that scale. The steps are smaller in alloys. The energy above the hull mostly cancels these steps. r²SCAN puts Eu's filled 4f levels too high, which narrows the gap of a compound of divalent Eu or closes it, and its volume can be 5% too small. It also binds trivalent Eu too weakly, by about 0.6 eV for each Eu atom beyond its usual error, in our test against measurement. A frozen 4f shell overstates the lanthanides' contraction. In our r²SCAN tests against measured cells, insulators' volumes were typically 2% too large with Pr or Nd and 1 to 2% too small with Dy to Tm, against 0.5% too large with Y, La or Lu.", "Its Eu has a moment of about 6 μB, which marks it as trivalent, or nearly so. The real trivalent ion has no moment in its ground state, since its orbital moment, which is left out here, cancels its spin. r²SCAN also puts its one empty majority-spin 4f level at or just above the Fermi level, which closes any real gap or makes it far too narrow.", "The magnetic order is undecided, since the lowest states are too close to rank with confidence.", "The band gap is indirect, from the zone-boundary point k = (0, 0.5, 0.5) to Γ. Both edges of the gap belong to the majority spin. The least direct gap within one spin lies at the zone-boundary point k = (0, 0.5, 0.5). Here k is in the reciprocal axes of the conventional cell."]}, "run_times": {"relaxation_and_ground_state": ["The learned potential PET-OMat, first guess at the structure, which DFT may not use (12 atoms): 7 s on 4 vCPUs (AMD EPYC).", "Our DFT code, r²SCAN single point, 14 runs (spin-polarised): from 21 s (12 atoms, 72 k-points, light settings) to 85 s (24 atoms, 36 k-points, light settings) on 4 vCPUs (Intel Xeon), summing to 11 min.", "Our DFT code, r²SCAN single point, 3 runs (spin-polarised): from 9 s (12 atoms, 192 k-points) to 79 s (24 atoms, 100 k-points) on 16 vCPUs, summing to 1.8 min.", "Our DFT code, r²SCAN relaxation (12 atoms, 90 k-points, spin-polarised, 6 steps): 26 s on 16 vCPUs (Intel Xeon).", "Our DFT code, r²SCAN single point with band energies, 3 runs (12 atoms, 200 k-points, spin-polarised): from 16 s (bands at 130 k-points) to 29 s (bands at 25 k-points) on 16 vCPUs, summing to 65 s.", "Together these used 1.7 vCPU-hours."]}}